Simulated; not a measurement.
{"formula": "K3Be2F8", "space_group": "R-3m", "property": "band gap", "method": {"name": "HSE06, without phonons or spin–orbit coupling", "program": "dft", "known_error": "In our tests HSE06 and r²SCAN disagreed on which magnets are half-metals, as on Co₂MnSi and Co₂FeSi, and we have no test of one spin's gap against measurement."}, "notes": ["HSE06 exaggerates a metal's splitting of the spins, and can make a half-metal of one that really has no such gap, or no moments.", "The calculation keeps the crystal's symmetry, so it could miss a gap that needs orbitals or charges to order, or atoms to pair.", "The remaining notes are on the crystal's structure and ground state.", "r²SCAN can give a metal moments that are too large, or that the real one lacks, and can choose the wrong order."], "caution": "The crystal's structure or ground state is in some doubt; see the notes after the results.", "values": {"band_gap_eV": 0.0, "gap_of_one_spin_eV": 10.16, "sizes_of_the_largest_moments_within_atomic_spheres_μB": {"F": 0.17}}, "structure": {"cell": {"a": 5.538, "c": 20.414}, "sites": [["K", "3a", 0, 0, 0], ["K", "6c", 0, 0, 0.2055], ["Be", "6c", 0, 0, 0.4111], ["F", "6c", 0, 0, 0.3351], ["F", "18h", 0.1525, 0.8475, 0.5652]], "relaxed_in": "r²SCAN", "starting_structure": "a calculated one from the Alexandria database"}, "ground_state": {"method": "r²SCAN", "program": "dft", "energy_above_hull_meV_per_atom": 48, "band_gap_eV": 0.0, "magnetic_order": "ferromagnetic", "kind_of_order_is_decided_in_this_method": false}, "notes_on_the_results": {"notes": ["It is a half-metal in HSE06: the majority spin has a gap of 10.16 eV, with the Fermi level about 0.7 eV above the gap's lower edge.", "In r²SCAN it is a half-metal too.", "The remaining notes are on the crystal's structure and ground state.", "The magnetic order is undecided, since the lowest states are too close to rank with confidence.", "The crystal's carriers and moments are those of holes in its anions' p bands. A functional without exact exchange spreads such holes too far, and so can a hybrid on the same symmetric structure. A real crystal would probably trap them, on single anions or in bonds between two, and not be a magnetic metal."]}, "run_times": {"this_property": ["HSE06 single point with band energies (13 atoms, 108 k-points, bands at 6 k-points, spin-polarised): 49 s on 16 vCPUs (AMD EPYC)."]}}